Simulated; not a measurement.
{"formula": "CaV2O4", "space_group": "C222_1", "property": "Bader charges", "method": {"name": "r²SCAN+U (U = 1 eV on V), with Bader's analysis of the density", "program": "our DFT code", "known_error": "In our tests on over 100 crystals, our DFT code's and VASP's mean charges of an element differed by 0.01 e in the median, and by about 0.3 e at most, in perchlorates, where our DFT code's match a calculation with all the electrons."}, "notes": ["Sites are numbered by element in the order of the structure's list, and are given only where an element's atoms differ by 0.05 e or more.", "A Bader charge is not an oxidation state: in a salt it's usually smaller, and in an alloy it also counts how the atoms share the space.", "Our own script averages the atoms' charges, and gives any maximum of the density on a bond between two like atoms of a non-metal or metalloid to those atoms.", "The remaining notes are on the crystal's structure and ground state.", "In our tests on oxides, the gap in r²SCAN with a U missed measured ones by 0.5 eV on average, and was about as often too wide as too narrow.", "r²SCAN+U can choose the wrong magnetic order, or give one to a crystal that really has none.", "With a U, an order of the d orbitals can distort a crystal far more than it really does."], "caution": "The crystal's structure or ground state is in some doubt; see the notes after the results.", "structure": {"cell": {"a": 3.031, "b": 9.789, "c": 9.98}, "sites": [["Ca", "4b", 0, 0.1142, 0.25], ["V", "8c", 0.0014, 0.3678, 0.0687], ["O", "4a", 0.9737, 0, 0], ["O", "4b", 0, 0.4363, 0.25], ["O", "8c", 0.0108, 0.2686, 0.8929]], "relaxed_in": "r²SCAN+U (U = 1 eV on V)", "starting_structure": "a calculated one from the Open Quantum Materials Database"}, "values": {"mean_charges_e": {"Ca": 1.56, "V": 1.91, "O": -1.34}, "charges_of_unlike_sites_e": {"O1": -1.39, "O2": -1.31, "O3": -1.34}, "mean_basin_volumes_Å3": {"Ca": 10.6, "V": 8.0, "O": 11.9}}, "ground_state": {"method": "r²SCAN+U", "program": "our DFT code", "energy_above_hull_meV_per_atom": 9, "magnetic_order": "antiferromagnetic"}, "notes_on_the_results": {"notes": ["The remaining notes are on the crystal's structure and ground state.", "The crystal's relaxation began in space group Cmcm with 14 atoms in the primitive cell, and didn't keep that symmetry.", "The crystal lies 9 meV per atom above another structure of this formula, one from the Materials Project in space group P2_1/c."]}, "run_times": {"this_property": ["Our DFT code, r²SCAN+U single point with Bader charges (28 atoms, 120 k-points, spin-polarised): 1.9 min on 16 vCPUs (AMD EPYC)."]}}